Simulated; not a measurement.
{"formula": "Na8As2Po", "space_group": "Immm", "property": "electric field gradients and quadrupole couplings", "method": {"name": "r²SCAN+rVV10", "program": "dft", "known_error": "In our tests on 74 crystals, 83 quadrupole couplings of various elements lay typically 10% from the measured ones, and within 25% four times in five, though small ones can be far off."}, "notes": ["The gradients are for atoms at rest. Vzz is the tensor's principal value of largest size. A coupling is the size of eQVzz/h, for the isotope's tabulated quadrupole moment Q (Stone, IAEA, INDC(NDS)-0833, 2021). A site's number counts its element's sites in the structure's order.", "Spin–orbit coupling is left out, which can move the gradients at and beside Po. In our tests it moved some heavy elements' by next to nothing, and Bi's in Bi₂Se₃ by over half.", "We haven't compared a gradient at Po with measurement, so the known error doesn't cover it.", "The remaining notes are on the crystal's structure and ground state.", "Nearly all the compounds of Po from which the hull is built are copies of like elements' compounds, so a missing competing phase is likelier than usual."], "caution": "The crystal's structure or ground state is in some doubt; see the notes after the results.", "structure": {"cell": {"a": 4.923, "b": 7.455, "c": 14.964}, "sites": [["Na", "4g", 0, 0.3047, 0], ["Na", "4i", 0, 0, 0.1693], ["Na", "8l", 0, 0.2215, 0.3357], ["As", "4j", 0.5, 0, 0.3192], ["Po", "2b", 0, 0.5, 0.5]], "relaxed_in": "r²SCAN+rVV10", "starting_structure": "a guess, made by putting other elements into another crystal's structure, with its cell estimated from like compounds, by learned potentials and a fit to DFT's volumes"}, "values": {"sites": {"Na1": {"Vzz_1e21_V_per_m2": -1.21, "asymmetry": 0.22, "isotope": "23Na", "quadrupole_coupling_size_MHz": 3.05, "highest_NQR_line_MHz": 1.54}, "Na2": {"Vzz_1e21_V_per_m2": 0.49, "asymmetry": 0.76, "isotope": "23Na", "quadrupole_coupling_size_MHz": 1.24, "highest_NQR_line_MHz": 0.674}, "Na3": {"Vzz_1e21_V_per_m2": 0.78, "asymmetry": 0.6, "isotope": "23Na", "quadrupole_coupling_size_MHz": 1.97, "highest_NQR_line_MHz": 1.04}, "As": {"Vzz_1e21_V_per_m2": -3.85, "asymmetry": 0.34, "Vzz_axis": "along a", "isotope": "75As", "quadrupole_coupling_size_MHz": 29.0, "highest_NQR_line_MHz": 14.8}, "Po": {"Vzz_1e21_V_per_m2": 10.9, "asymmetry": 0.2}}}, "ground_state": {"method": "r²SCAN+rVV10", "program": "dft", "energy_above_hull_meV_per_atom": 17, "magnetic_order": "none"}, "notes_on_the_results": {"notes": ["By Löwdin's projections, As's p orbital along the axis of Vzz holds 1.62 electrons, and the two across it 1.59 each on average. These counts move charge from anions to cations, so they compare only between sites with like neighbours, and to about 0.03 electron. In our tests an imbalance of under 0.2 electron followed the gradient poorly.", "The remaining notes are on the crystal's structure and ground state.", "Spin–orbit coupling narrows the gap in r²SCAN+rVV10 little, if at all. In our tests on such compounds of Pb, Bi or Po, that gap was typically 20 to 30% narrower than HSE06's, which may itself be too wide."]}, "run_times": {"this_property": ["r²SCAN+rVV10 single point with electric field gradients (11 atoms, 135 k-points): 40 s on 4 vCPUs (Intel Xeon).", "r²SCAN+rVV10 single point (11 atoms, 135 k-points): 45 s on 4 vCPUs (Intel Xeon).", "Together these used 5.7 vCPU-minutes."]}}